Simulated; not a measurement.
{"formula": "C8H10N16O5", "space_group": "C2/c", "property": "orbital make-up of the electronic states", "method": {"name": "r²SCAN+rVV10, with Löwdin's projections of the states", "program": "our DFT code", "known_error": "In our tests on 61 crystals, our DFT code and VASP agreed within 0.05 eV on a centre and 1 point on a share nine times in ten, but another choice of orbitals often changes a share by 10 to 60% of itself, and typically moves a centre by 0.1 eV, or by 0.3 for an early metal's d and 0.7 for a metal's p."}, "notes": ["Our DFT code projects the states on free atoms' orbitals, made orthogonal by Löwdin's method, and our own script averages over energy, so counts and shares are approximate.", "A shell's centre is the mean energy of the middle 80% of its filled states, over all its element's atoms, and its marks are the means around their 10% and 90% points. Its count includes its share of the bonds, so a formally empty shell has one too.", "Energies are from the valence-band top, and states are counted down to −12 eV. A shell may have gaps between its marks, so its centre is a mean and needn't be a level. Weight in a distant band can pull a mark far out, and the centre too.", "The shares of the highest filled and the lowest empty state are means over any states that are degenerate with them. Those within 0.3 eV can differ, since a flatter band nearby can outweigh that state.", "The rest of the states lies in shells that aren't named, such as most elements' outer s, or in no orbital, as between the atoms.", "The remaining notes are on the crystal's structure and ground state.", "In a crystal of molecules, the gap in r²SCAN+rVV10 was typically 35 to 45% narrower than by G₀W₀ in our tests."], "caution": "Some of these results are doubtful; see the notes after them.", "values": {"filled_shells": {"C 2p": {"electrons_per_atom": 2.3, "centre_eV": -6.21, "lower_mark_eV": -10.8, "upper_mark_eV": -1.3}, "H 1s": {"electrons_per_atom": 0.4, "centre_eV": -7.54, "lower_mark_eV": -10.6, "upper_mark_eV": -5.2}, "O 2p": {"electrons_per_atom": 4.5, "centre_eV": -3.5, "lower_mark_eV": -8.2, "upper_mark_eV": -1.2}, "N 2p": {"electrons_per_atom": 3.2, "centre_eV": -5.22, "lower_mark_eV": -10.1, "upper_mark_eV": -1.0}}, "shares_within_0.3_eV_of_the_valence_band_top_percent": {"N 2p": 88, "C 2p": 9, "O 2p": 1, "the rest": 1}, "shares_within_0.3_eV_of_the_conduction_band_bottom_percent": {"N 2p": 47, "O 2p": 33, "C 2p": 18, "the rest": 3}, "shares_of_the_highest_filled_state_percent": {"N 2p": 90, "C 2p": 7, "O 2p": 2, "the rest": 1}, "shares_of_the_lowest_empty_state_percent": {"N 2p": 47, "O 2p": 33, "C 2p": 17, "the rest": 3}}, "structure": {"cell": {"a": 11.917, "b": 4.668, "c": 25.43, "beta": 94.68}, "sites": [["C", "8f", 0.1244, 0.2395, 0.3971], ["C", "8f", 0.1631, 0.2078, 0.3463], ["C", "8f", 0.1655, 0.0519, 0.4401], ["C", "8f", 0.2435, 0.0173, 0.8426], ["H", "8f", 0.0414, 0.0712, 0.7278], ["H", "8f", 0.0754, 0.2172, 0.4979], ["H", "8f", 0.0784, 0.5192, 0.3024], ["H", "8f", 0.1673, 0.0711, 0.0159], ["H", "8f", 0.1764, 0.3273, 0.27], ["O", "4e", 0, 0.8042, 0.25], ["O", "8f", 0.0066, 0.4829, 0.4486], ["O", "8f", 0.0188, 0.3736, 0.8685], ["N", "8f", 0.0463, 0.4597, 0.4054], ["N", "8f", 0.1316, 0.0678, 0.4885], ["N", "8f", 0.1348, 0.3558, 0.3032], ["N", "8f", 0.1389, 0.1674, 0.1775], ["N", "8f", 0.1506, 0.1273, 0.1272], ["N", "8f", 0.2026, 0.3826, 0.1974], ["N", "8f", 0.2246, 0.3262, 0.1144], ["N", "8f", 0.2419, 0.1547, 0.9341]], "relaxed_in": "r²SCAN+rVV10", "starting_structure": "a measured one from the Crystallography Open Database"}, "ground_state": {"method": "r²SCAN+rVV10", "program": "our DFT code", "energy_above_hull_meV_per_atom": 391, "magnetic_order": "none"}, "notes_on_the_results": {"notes": ["What a shell has below the lowest energy that is counted, as in the 2s bands of N, O and F, is left out, so its count can be short. That limit may run through a band here, so the marks and centres of C 2p, H 1s and N 2p may depend on it."]}, "run_times": {"this_property": ["Our DFT code, r²SCAN+rVV10 single point with density of states (78 atoms, 108 k-points, 507-point k-mesh for the density of states): 8.2 min on 16 vCPUs (Intel Xeon)."]}}